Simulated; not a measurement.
{"formula": "Nb2Pt9Zn", "space_group": "P4/mmm", "property": "optical response and colour of a metal", "method": {"name": "r²SCAN", "program": "dft", "known_error": "In our tests on 21 metals, its reflectance near 633 nm missed the measured one by 4 percentage points in the median, but by 19 to 28 in copper, TiN and AuAl₂, and in an earlier test by 38 in VN."}, "notes": ["The spectrum is that of independent particles, without local fields or spin–orbit coupling. The free electrons' damping isn't calculated, but taken as 0.1 eV. The transitions between bands are smeared by 0.1 eV, and their lifetimes, which would smooth peaks and dips, are left out.", "A reflectance is a flat surface's at normal incidence, and the colour is that of its mirror reflection in daylight. They and ε are means over polarisations. The film is free-standing and has that mean ε, and the sunlight is AM1.5G. The sphere is far smaller than the wavelength, and a value for a range is a mean over photon energy. The dip is the lowest clear local minimum from 390 to 750 nm, and its place is only rough.", "The lowest plasmon is taken as the first energy at which ε₁ rises through zero with an ε₂ under 2, or under 5 if that zero is sharp."], "values": {"unscreened_plasma_energy_of_free_electrons_eV": 2.18, "polarisation_of_plasmon_and_onset": "none, as they are those of the mean ε", "lowest_plasmon_eV": null, "interband_onset_eV": null, "reflectance_percent": {"450 nm": 62, "550 nm": 60, "633 nm": 59, "650 nm": 59}, "permittivity_at_633_nm": {"ε1": 15, "ε2": 36}, "dip_in_reflectance": {"wavelength_nm": 690, "reflectance_percent": 58}, "interband_ε2": {"0.5 eV": 24, "0.75 eV": 37, "1 eV": 48, "1.25 eV": 40, "1.5 eV": 37, "2 eV": 36, "3 eV": 29, "5 eV": 8.0}, "colour_CIELAB": {"L*": 82, "a*": -2, "b*": -2, "C*": 3}, "sunlight_absorbed_by_an_opaque_piece_percent": 39, "daylight_through_a_10_nm_film_percent": 10, "width_of_hyperbolic_range_eV": 0.0, "absorption_of_a_small_sphere_in_water_um2_per_um3": {"400 to 700 nm": 7.0, "700 to 1350 nm": 2.6}, "mean_interband_ε2_from_800_to_2500_nm": 39}, "structure": {"cell": {"a": 3.96, "c": 11.788}, "sites": [["Nb", "2g", 0, 0, 0.3248], ["Pt", "1c", 0.5, 0.5, 0], ["Pt", "2e", 0, 0.5, 0.5], ["Pt", "2h", 0.5, 0.5, 0.3343], ["Pt", "4i", 0, 0.5, 0.1683], ["Zn", "1a", 0, 0, 0]], "relaxed_in": "r²SCAN", "starting_structure": "a calculated one from the Alexandria database"}, "ground_state": {"method": "r²SCAN", "program": "dft", "energy_above_hull_meV_per_atom": 23, "magnetic_order": "none"}, "notes_on_the_results": {"notes": ["The mean ε₁ first rises through zero at 0.26 eV, but with an ε₂ of 48 that is too damped to count as a plasmon. The mean ε has no plasmon up to 24 eV.", "Up to 8 eV, the mean ε₂ of the transitions between bands has local peaks of 48 at 1.0 eV and 42 at 2.4 eV. It is already over 1 at 0.3 eV, the lowest energy that is looked at, so no onset is given.", "At 633 nm, depending on the polarisation, it reflects 60% across c and 56% along c, a contrast of 4 points.", "The absorption of a small sphere of it in water has no strong, clear peak between 0.5 and 5 eV, but rises to 65 μm² per μm³ by 5 eV. The sphere's plasmon needs ε₁ near −3.5 and a small ε₂.", "From 2.45 eV to 2.82 eV, ε₁ is negative for one polarisation and positive for another. But to count as hyperbolic it has to be larger in size than ε₂ in both, and no such range is 0.05 eV wide. Within that stretch it comes nearest at 2.56 eV, where ε is −4.3 + 37i across c and 4.4 + 38i along c."]}, "run_times": {"this_property": ["r²SCAN single point with independent-particle optics (12 atoms, 324 k-points, 162-point k-mesh for the optics, 214 bands, k·p interpolation between the k-points): 2.5 min on 4 vCPUs (AMD EPYC)."]}}